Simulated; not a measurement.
{"formula": "NbMoS4", "space_group": "Pm", "property": "Bader charges", "method": {"name": "r²SCAN+rVV10, with Bader's analysis of the density", "program": "our DFT code", "known_error": "In our tests on over 100 crystals, our DFT code's and VASP's mean charges of an element differed by 0.01 e in the median, and by about 0.3 e at most, in perchlorates, where our DFT code's match a calculation with all the electrons."}, "notes": ["Sites are numbered by element in the order of the structure's list, and are given only where an element's atoms differ by 0.05 e or more.", "A Bader charge is not an oxidation state: in a salt it's usually smaller, and in an alloy it also counts how the atoms share the space.", "Our own script averages the atoms' charges, and gives any maximum of the density on a bond between two like atoms of a non-metal or metalloid to those atoms.", "The remaining notes are on the crystal's structure and ground state.", "r²SCAN+rVV10 can choose the wrong magnetic order, or give one to a crystal that really has none."], "caution": "The crystal's structure or ground state is in some doubt; see the notes after the results.", "structure": {"cell": {"a": 5.665, "b": 3.268, "c": 6.349, "beta": 107.42}, "sites": [["Nb", "1a", 0, 0, 0], ["Mo", "1b", 0.4888, 0.5, 0.9996], ["S", "1a", 0.5717, 0, 0.7485], ["S", "1a", 0.7401, 0, 0.2505], ["S", "1b", 0.0777, 0.5, 0.7407], ["S", "1b", 0.2514, 0.5, 0.2578]], "relaxed_in": "r²SCAN+rVV10", "starting_structure": "a calculated one from the Materials Project"}, "values": {"mean_charges_e": {"Nb": 1.74, "Mo": 1.31, "S": -0.76}, "charges_of_unlike_sites_e": {"S1": -0.73, "S2": -0.73, "S3": -0.79, "S4": -0.79}, "mean_basin_volumes_Å3": {"Nb": 12.1, "Mo": 12.9, "S": 21.8}}, "ground_state": {"method": "r²SCAN+rVV10", "program": "our DFT code", "energy_above_hull_meV_per_atom": 13, "magnetic_order": "antiferromagnetic"}, "notes_on_the_results": {"notes": ["The remaining notes are on the crystal's structure and ground state.", "In r²SCAN+rVV10, a gap as narrow as this crystal's is often half the real one, or less."]}, "run_times": {"this_property": ["Our DFT code, r²SCAN+rVV10 single point with Bader charges (12 atoms, 400 k-points, spin-polarised): 53 s on 16 vCPUs (AMD EPYC)."]}}